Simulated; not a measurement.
{"material": "amorphous SiO₂/largely crystalline HfO₂ with an oxide layer of Pr", "family": "dipole layers between amorphous silica and largely crystalline hafnia", "design": {"dopant": "Pr", "codopant": null, "share": 50}, "added_cations_1e14_per_cm2": {"Pr": 7.26}, "method": "Learned potentials made this structure. NEP89 quenched the two films, and PET-MAD relaxed them, and then, with every mass set to 25 u, melted the middle of the stack at 5000 K, held it at 3200 K for 4.5 ps, cooled it to 1400 K in 9 ps and then to 100 K, and relaxed it. r²SCAN in our DFT code at 500 eV (PAW, Γ point, dipole correction) then relaxed it for up to 12 steps, towards 0.12 eV/Å. Atoms tagged 0 stayed where the potentials put them, and those tagged 2 moved as one body. The undoped stacks' and crystalline oxides' values were calculated beforehand in our DFT code, with the same PAW files. A threshold shift is the vacuum step of a blank, which is the same stack with a layer of HfO₂, less this stack's. The learned potential is poor for open 4f shells, so it melted La in place of Pr, and only the DFT relaxation tells the two apart. There Pr is trivalent, with its 4f electrons held in the core, so their levels are left out of the gap.", "check_against_measurements": "This method missed its check: for six elements, differences between mean shifts were 0.32 V off, where 0.25 was allowed and predicting no change gives 0.44. That supports a large change's direction, and not its size. The other quantities are unchecked. No measured shift was compared for Pr.", "limits": "There is no silicon channel, gate metal or fixed charge, and the layer was put at the interface by hand. The potentials have no explicit long-range electrostatics. PET-MAD's energies favour large dipoles more than r²SCAN's do, so it probably exaggerates differences between layers. The slab's free faces can set its gap. The melt's height is fixed by an assumed volume for each oxide, which the added thickness mostly repeats.", "note": "This is one small glass. Its step scatters from glass to glass by 0.6 to 1.2 V, depending on the layer, so only the mean of many is a prediction. A state's shares are as our DFT code divides it among the atoms, and another division would give other shares.", "caution": "Some of these results are doubtful; see the notes after them.", "zero_of_the_shifts": "The blank only adds HfO₂ to HfO₂, which should shift nothing, yet its vacuum step lies 0.26 ± 0.05 V from that of the stack with no layer, for an unknown cause. So the zero of these shifts is unsure by about that much, and those from the blank were mostly more negative than the measured ones.", "threshold_shift_of_all_cells_V": {"mean": -0.682, "standard_error": 0.071, "cells": 128, "mean_from_the_stack_with_no_layer": -0.417}, "r2SCAN": {"vacuum_step_hafnia_less_silica_eV": -0.589, "slab_gap_eV": 3.942, "highest_filled_state_shares": {"O": 0.96, "Si": 0.02, "Hf": 0.01, "Pr": 0.01}, "lowest_empty_state_shares": {"O": 0.45, "Si": 0.0, "Hf": 0.44, "Pr": 0.11}, "threshold_shift_V": -0.828, "largest_force_left_eV_per_angstrom": 0.095, "dopants": {"Pr": {"effective_coordination_number": 6.11, "oxygen_bond_angstrom": 2.438, "share_of_its_oxygens_on_Si": 0.41, "share_of_its_oxygens_on_Hf": 0.66}}, "Si_O_Si_bridges": 42, "oxygens_on_one_Si": 13, "O_O_bonds": 0}, "structure_from_the_learned_potentials": {"cell_angstrom": [10.5, 10.5, 29.0], "elements": "O O O O O O Si O O O O O Si Si O O Si O O Si O O Si Si O O O Si O Si Si O O O O O Si O O O Si O O Si Si Si O Si Si Si Si Si O O Si Si O O O O O Si O O Si O O O O O O O Hf O Hf Hf O Hf Hf Hf O Hf O O O O O O O Hf Hf O Hf Hf O O O O Hf O O O Hf O O O O Hf O O O O O Hf O O O Hf Hf Hf O Hf O O O Hf Hf O O O O O O O O O O Hf Hf O O O Hf O Pr O O Pr O Pr O O Pr O Pr O O Pr Pr O O Pr O O", "tags": "11011101000011110100001111110101011001101010001011111001111110011000000121112121222212212121211121221121211211122111211112222122112212222121112211111111111111111111", "positions_angstrom": [[9.183, 7.658, 14.053], [2.608, 4.982, 13.121], [5.738, 10.232, 6.149], [8.395, 1.789, 14.24], [4.142, 4.98, 10.22], [2.646, 0.472, 12.707], [6.43, 6.566, 7.378], [1.529, 7.132, 12.054], [1.25, 0.537, 7.263], [0.655, 1.933, 5.142], [3.642, 8.702, 6.588], [6.142, 5.999, 8.899], [9.061, 5.075, 12.132], [4.868, 6.381, 9.824], [10.059, 1.351, 8.959], [4.108, 0.312, 10.549], [0.728, 7.141, 7.779], [4.652, 2.588, 9.325], [9.621, 7.134, 5.232], [8.644, 1.46, 8.117], [10.139, 5.967, 7.536], [3.02, 0.403, 5.47], [4.796, 3.548, 10.643], [8.898, 1.05, 12.815], [0.195, 4.939, 12.34], [7.952, 1.609, 11.609], [9.97, 8.559, 11.405], [3.142, 9.13, 16.268], [0.461, 9.756, 5.037], [5.618, 7.932, 12.504], [0.999, 1.764, 8.299], [8.577, 6.556, 11.881], [2.16, 6.698, 7.126], [0.886, 7.385, 9.394], [6.889, 7.23, 18.339], [4.944, 6.432, 6.663], [1.363, 0.512, 5.646], [7.753, 2.427, 9.073], [8.966, 9.983, 13.117], [7.773, 0.113, 7.891], [3.762, 1.259, 9.313], [8.379, 9.39, 5.72], [3.482, 0.034, 15.515], [7.14, 9.61, 6.777], [4.124, 10.233, 6.527], [3.674, 7.267, 7.298], [4.437, 9.105, 12.452], [10.28, 2.947, 6.127], [0.915, 8.071, 10.876], [8.755, 8.213, 12.56], [1.297, 5.91, 13.077], [7.754, 2.897, 10.621], [8.476, 4.349, 13.464], [0.056, 8.493, 7.183], [9.87, 8.713, 5.73], [3.295, 9.946, 11.649], [0.957, 6.279, 14.592], [2.067, 9.232, 10.85], [6.368, 3.64, 10.983], [0.468, 7.383, 17.97], [7.793, 3.74, 15.901], [9.252, 5.818, 6.18], [8.962, 2.128, 6.665], [5.307, 7.073, 11.176], [8.764, 3.351, 14.695], [9.746, 4.379, 5.536], [3.961, 7.389, 8.894], [6.796, 8.162, 7.441], [7.65, 5.815, 6.585], [4.055, 0.388, 8.02], [0.745, 3.134, 7.442], [2.177, 1.807, 9.412], [5.152, 6.795, 22.433], [1.666, 6.972, 20.284], [1.317, 0.512, 18.591], [8.533, 5.855, 18.583], [5.151, 2.911, 23.906], [5.236, 6.018, 18.539], [3.402, 4.207, 23.536], [10.362, 3.314, 19.854], [1.652, 2.912, 23.909], [6.903, 9.458, 23.534], [10.402, 0.428, 22.148], [6.902, 2.958, 21.952], [5.858, 1.656, 15.854], [5.154, 8.164, 23.904], [5.152, 0.104, 23.958], [2.864, 1.916, 18.04], [3.4, 2.957, 21.951], [10.308, 7.546, 15.793], [3.402, 9.458, 23.534], [4.424, 4.16, 18.665], [6.9, 4.208, 23.536], [1.654, 5.731, 18.467], [1.743, 9.565, 20.067], [1.846, 8.455, 15.569], [3.402, 0.43, 22.144], [8.632, 4.364, 20.152], [8.65, 6.794, 22.434], [10.405, 8.208, 21.948], [2.812, 9.564, 17.848], [6.876, 4.632, 18.498], [10.402, 9.455, 23.535], [4.931, 9.623, 19.616], [3.403, 5.68, 22.147], [1.78, 4.26, 19.876], [5.159, 2.004, 20.283], [1.651, 6.794, 22.432], [10.3, 4.862, 18.399], [9.629, 9.39, 15.919], [2.15, 2.341, 14.575], [8.652, 8.163, 23.905], [8.651, 0.104, 23.963], [7.071, 2.991, 19.851], [8.785, 6.531, 16.64], [3.39, 6.878, 18.288], [10.403, 2.955, 21.954], [6.016, 3.58, 16.645], [0.141, 8.325, 19.782], [3.34, 2.907, 19.787], [9.959, 9.977, 18.837], [5.153, 1.544, 22.433], [3.403, 8.207, 21.949], [1.652, 5.353, 23.959], [5.151, 5.354, 23.961], [1.38, 2.826, 16.346], [1.652, 1.544, 22.436], [8.653, 2.913, 23.909], [5.586, 5.736, 16.53], [0.04, 2.23, 18.182], [8.648, 5.353, 23.962], [6.9, 5.68, 22.146], [8.642, 1.794, 20.281], [6.905, 8.208, 21.948], [1.651, 8.162, 23.903], [6.904, 0.432, 22.146], [1.653, 0.103, 23.961], [3.41, 8.374, 19.782], [10.401, 4.208, 23.538], [1.573, 1.733, 20.295], [5.02, 6.98, 20.331], [8.877, 7.222, 20.112], [8.654, 1.545, 22.437], [10.4, 5.68, 22.148], [0.964, 10.462, 14.371], [7.054, 9.791, 17.432], [4.611, 3.77, 15.192], [1.72, 2.91, 12.24], [5.464, 7.123, 13.885], [7.126, 9.067, 19.722], [10.43, 1.55, 12.66], [7.116, 8.55, 12.404], [6.867, 7.79, 15.88], [4.523, 8.3, 16.285], [4.475, 1.724, 14.092], [0.906, 0.778, 16.504], [6.808, 2.096, 18.099], [5.004, 0.474, 17.632], [3.69, 5.876, 15.118], [4.032, 2.883, 11.88], [8.886, 4.024, 10.89], [8.758, 0.765, 16.96], [2.144, 4.663, 16.824], [10.241, 3.293, 15.328]]}, "structure_after_r2SCAN": {"cell_angstrom": [10.5, 10.5, 29.0], "elements": "O O O O O O Si O O O O O Si Si O O Si O O Si O O Si Si O O O Si O Si Si O O O O O Si O O O Si O O Si Si Si O Si Si Si Si Si O O Si Si O O O O O Si O O Si O O O O O O O Hf O Hf Hf O Hf Hf Hf O Hf O O O O O O O Hf Hf O Hf Hf O O O O Hf O O O Hf O O O O Hf O O O O O Hf O O O Hf Hf Hf O Hf O O O Hf Hf O O O O O O O O O O Hf Hf O O O Hf O Pr O O Pr O Pr O O Pr O Pr O O Pr Pr O O Pr O O", "tags": "11011101000011110100001111110101011001101010001011111001111110011000000121112121222212212121211121221121211211122111211112222122112212222121112211111111111111111111", "positions_angstrom": [[8.896, 7.767, 14.085], [2.603, 5.04, 13.126], [5.738, 10.232, 6.149], [8.544, 1.898, 14.246], [4.088, 4.992, 10.143], [2.683, 0.582, 12.6], [6.43, 6.566, 7.378], [1.682, 7.162, 11.895], [1.25, 0.537, 7.263], [0.655, 1.933, 5.142], [3.642, 8.702, 6.588], [6.142, 5.999, 8.899], [9.097, 5.172, 12.006], [4.857, 6.378, 9.812], [10.06, 1.344, 8.954], [4.185, 0.367, 10.508], [0.728, 7.141, 7.779], [4.66, 2.635, 9.24], [9.621, 7.134, 5.232], [8.644, 1.46, 8.117], [10.139, 5.967, 7.536], [3.02, 0.403, 5.47], [4.786, 3.586, 10.565], [8.922, 1.14, 12.785], [0.244, 5.004, 12.16], [7.957, 1.768, 11.63], [10.059, 8.639, 11.503], [3.206, 9.274, 16.141], [0.461, 9.756, 5.037], [5.606, 7.992, 12.424], [0.999, 1.764, 8.299], [8.634, 6.664, 11.823], [2.16, 6.698, 7.126], [0.851, 7.435, 9.377], [6.924, 7.374, 18.236], [4.944, 6.432, 6.663], [1.363, 0.512, 5.646], [7.753, 2.439, 9.055], [8.846, 10.076, 13.047], [7.773, 0.113, 7.891], [3.783, 1.301, 9.282], [8.379, 9.39, 5.72], [3.448, 0.186, 15.357], [7.14, 9.61, 6.777], [4.124, 10.233, 6.527], [3.674, 7.267, 7.298], [4.395, 9.118, 12.358], [10.28, 2.947, 6.127], [0.953, 8.155, 10.838], [8.704, 8.32, 12.537], [1.323, 5.988, 12.935], [7.748, 2.992, 10.575], [8.517, 4.413, 13.322], [0.056, 8.493, 7.183], [9.87, 8.713, 5.73], [3.306, 10.02, 11.57], [0.83, 6.481, 14.362], [2.074, 9.341, 10.745], [6.348, 3.722, 10.911], [0.542, 7.591, 17.808], [7.796, 3.92, 15.779], [9.252, 5.818, 6.18], [8.962, 2.128, 6.665], [5.286, 7.02, 11.182], [8.809, 3.511, 14.621], [9.746, 4.379, 5.536], [3.961, 7.389, 8.894], [6.796, 8.162, 7.441], [7.65, 5.815, 6.585], [4.055, 0.388, 8.02], [0.745, 3.134, 7.442], [2.188, 1.833, 9.399], [5.212, 6.998, 22.27], [1.732, 7.162, 20.12], [1.37, 0.695, 18.445], [8.548, 6.012, 18.491], [5.211, 3.114, 23.743], [5.271, 6.178, 18.387], [3.461, 4.41, 23.373], [10.433, 3.517, 19.708], [1.712, 3.115, 23.746], [6.963, 9.661, 23.371], [10.462, 0.631, 21.985], [6.961, 3.16, 21.789], [5.936, 1.82, 15.662], [5.214, 8.366, 23.741], [5.211, 0.307, 23.795], [2.933, 2.067, 17.87], [3.46, 3.16, 21.788], [10.333, 7.681, 15.692], [3.462, 9.661, 23.371], [4.456, 4.308, 18.442], [6.959, 4.41, 23.373], [1.711, 5.927, 18.325], [1.798, 9.752, 19.908], [1.987, 8.49, 15.424], [3.462, 0.632, 21.981], [8.679, 4.522, 20.019], [8.71, 6.997, 22.271], [10.465, 8.411, 21.784], [2.853, 9.743, 17.698], [6.895, 4.775, 18.384], [10.462, 9.658, 23.372], [5.032, 9.775, 19.432], [3.463, 5.883, 21.984], [1.872, 4.441, 19.703], [5.217, 2.199, 20.137], [1.711, 6.996, 22.269], [10.357, 5.087, 18.314], [9.82, 9.556, 15.726], [2.11, 2.448, 14.438], [8.712, 8.366, 23.742], [8.711, 0.307, 23.8], [7.127, 3.129, 19.697], [8.845, 6.685, 16.58], [3.446, 7.064, 18.091], [10.463, 3.158, 21.791], [6.008, 3.706, 16.533], [0.207, 8.512, 19.623], [3.407, 3.068, 19.606], [9.975, 10.159, 18.7], [5.213, 1.747, 22.27], [3.463, 8.41, 21.786], [1.711, 5.556, 23.796], [5.211, 5.556, 23.798], [1.416, 3.025, 16.228], [1.712, 1.747, 22.273], [8.713, 3.116, 23.746], [5.626, 5.889, 16.384], [0.086, 2.445, 18.03], [8.708, 5.556, 23.799], [6.96, 5.883, 21.983], [8.702, 1.953, 20.12], [6.965, 8.411, 21.785], [1.711, 8.365, 23.74], [6.964, 0.635, 21.983], [1.713, 0.306, 23.798], [3.488, 8.562, 19.62], [10.461, 4.41, 23.375], [1.627, 1.923, 20.128], [5.019, 7.121, 20.174], [8.932, 7.421, 19.975], [8.714, 1.748, 22.274], [10.459, 5.883, 21.985], [1.07, 10.606, 14.309], [7.169, 9.911, 17.236], [4.518, 3.898, 15.165], [1.707, 2.984, 12.166], [5.48, 7.238, 13.833], [7.258, 9.255, 19.529], [10.464, 1.557, 12.565], [7.079, 8.623, 12.22], [6.934, 7.877, 15.744], [4.662, 8.594, 16.219], [4.418, 1.903, 14.001], [0.92, 0.984, 16.393], [6.835, 2.208, 17.949], [5.091, 0.536, 17.4], [3.699, 6.059, 15.04], [4.019, 2.921, 11.796], [8.862, 4.153, 10.749], [8.839, 0.923, 16.805], [2.14, 4.893, 16.643], [10.284, 3.56, 15.245]]}, "notes_on_the_results": {"known_limit": "Where our DFT code holds a lanthanide's 4f shell in the core, it uses pslibrary's PAW files with an added f projector. That projector was set by agreement with VASP, so a repeat in VASP isn't wholly independent. "}, "run_times": ["melt and quench of 2 cells with the learned potential PET-MAD, 64 runs (164 atoms): 1,977 to 4,476 s each on 4 vCPUs (AMD EPYC, Intel Xeon).", "r²SCAN relaxation in our DFT code, 128 runs (164 atoms): 141 to 1,120 s each on 16 vCPUs (AMD EPYC, Intel Xeon).", "HSE06 single point in our DFT code, 4 runs (164 atoms): 504 to 854 s each on 16 vCPUs (AMD EPYC, Intel Xeon)."]}